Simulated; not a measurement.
{"formula": "YbPO4", "space_group": "I4_1/amd", "property": "lattice thermal conductivity", "of": {"temperature_K": 600}, "method": {"name": "the phonons' Boltzmann equation with three-phonon, four-phonon and isotope scattering but none by spins, and wave-like tunnelling between branches, on forces from r²SCAN", "program": "The DFT code, phono3py 4.13 and FourPhonon 1.3, with our own scripts for the force constants", "known_error": "In our test of r²SCAN near 300 K on 44 crystals that are bonded in three dimensions, it lay typically 13% above single crystals' measured values and 50% above polycrystals', and one in ten was off by a factor of 2. None of those was a metal or a magnet, or held hydrogen."}, "notes": ["The conductivity is a mean over directions, for the perfect lattice as it is at 0 K, whether or not that survives to this temperature.", "The force constants were fitted to the forces in 20 randomly displaced supercells, with Born charges found by perturbation theory with PBEsol+U, on the crystal as relaxed in that, with a U of 5.4 eV on Yb.", "The forces are those of the ferromagnetic state that was calculated, at 0 K. Heat that the spins carry is left out, and so is their scattering of phonons. That scattering would lower the lattice's part, above all where the spins are disordered. In our test at 300 K, MnF₂, MnO and MnTe, and NiO and Fe₂O₃ with a U, came out at 0.7 to 1.4 times their measured conductivities, but Cr₂O₃ at 3.4 times.", "The strongest bonds set the cubic forces' share, which says little of a loosely held atom.", "The carriers' medians are weighted by the heat that each mode carries, and that of the free path needn't be the product of the other two. These medians follow whichever modes still carry the heat, so more scattering can raise them.", "Branches are counted from the lowest at each wavevector.", "The phonons' mesh has 686 wavevectors, and a listed mode's share of the heat is that of all its equivalent wavevectors together. The modes nearest Γ also stand for the longer waves that the mesh misses, so their shares, and those of the lowest frequencies, depend on the mesh.", "Tunnelling between branches is in the conductivity, and is left out of the shares of the heat and of the medians.", "The heat capacity and the diffusivity too are the vibrations' alone.", "Wavevectors q are in the reciprocal axes of the conventional cell.", "The values leave out spin–orbit coupling.", "The remaining notes are on the crystal's structure and ground state.", "r²SCAN binds trivalent Yb too weakly, by about 0.6 eV for each Yb atom beyond its usual error, and divalent YbCl₂ by 0.4, in our tests against measurement. It also puts Yb's filled 4f levels too high, which narrows the gap of a compound of divalent Yb or closes it.", "Beside the open 4f shell of trivalent Ce, Eu or Yb, the gap in r²SCAN usually opens at the 4f levels, and was 4 to 8 times too narrow in our tests on five oxides.", "r²SCAN can choose the wrong magnetic order, or give one to a crystal that really has none."], "caution": "Some of these results are doubtful; see the notes after them.", "values": {"conductivity_W_per_m_K": 6.1, "conductivity_by_axis_W_per_m_K": {"a": 5.5, "b": 5.5, "c": 7.4}, "isotopically_pure_conductivity_W_per_m_K": 6.1, "conductivity_in_100_nm_grains_W_per_m_K": 4.4, "conductivity_by_axis_within_one_100_nm_grain_W_per_m_K": {"a": 4.0, "b": 4.0, "c": 5.3}, "frequency_below_which_heat_is_carried_in_100_nm_grains_cm-1": {"50%": 79, "90%": 317}, "percent_of_heat_by_the_lowest_three_branches_in_100_nm_grains": 69, "lattice_thermal_diffusivity_mm2_per_s": 2.0, "isochoric_heat_capacity_MJ_per_m3_K": 3.11, "heat_carriers": {"median_free_path_nm": 28, "median_speed_km_per_s": 3.3, "median_lifetime_ps": 8.3, "percent_of_heat_capacity_that_carries_half_the_heat": 0.88}, "frequency_below_which_heat_is_carried_cm-1": {"50%": 70, "90%": 181}, "percent_of_heat_by_frequency_cm-1": {"0 to 100": 74, "100 to 200": 17, "200 to 300": 1, "300 to 400": 2, "400 to 500": 0, "500 to 600": 2, "over 600": 4}, "percent_of_heat_by_branch": {"1": 34, "2": 22, "3": 21, "4": 3, "5": 2, "6": 3, "7 to 36": 14}, "modes_that_carry_the_most_heat": [{"branch": 3, "at": "q = (1/7, 0, 1/7)", "equivalent_wavevectors": 8, "frequency_cm-1": 72, "speed_km_per_s": 6.7, "lifetime_ps": 10, "percent_of_heat": 4.6}, {"branch": 2, "at": "q = (1/7, 0, 0)", "equivalent_wavevectors": 4, "frequency_cm-1": 25, "speed_km_per_s": 3.5, "lifetime_ps": 54, "percent_of_heat": 3.4}, {"branch": 1, "at": "q = (1/7, 0, 1/7)", "equivalent_wavevectors": 8, "frequency_cm-1": 30, "speed_km_per_s": 3.1, "lifetime_ps": 33, "percent_of_heat": 3.3}, {"branch": 1, "at": "q = (1/7, 0, 0)", "equivalent_wavevectors": 4, "frequency_cm-1": 13, "speed_km_per_s": 1.8, "lifetime_ps": 190, "percent_of_heat": 3.2}, {"branch": 3, "at": "q = (1/7, 1/7, 1/7)", "equivalent_wavevectors": 8, "frequency_cm-1": 79, "speed_km_per_s": 6.2, "lifetime_ps": 9.4, "percent_of_heat": 3.2}, {"branch": 3, "at": "q = (1/7, 0, 0)", "equivalent_wavevectors": 4, "frequency_cm-1": 46, "speed_km_per_s": 6.4, "lifetime_ps": 15, "percent_of_heat": 3.1}, {"branch": 3, "at": "q = (0, 0, 1/7)", "equivalent_wavevectors": 2, "frequency_cm-1": 61, "speed_km_per_s": 7.5, "lifetime_ps": 17, "percent_of_heat": 3.0}, {"branch": 1, "at": "q = (2/7, 1/7, 0)", "equivalent_wavevectors": 8, "frequency_cm-1": 51, "speed_km_per_s": 5.3, "lifetime_ps": 11, "percent_of_heat": 2.3}], "heat_capacity_weighted_anharmonic_linewidth_percent_of_frequency": 2.8, "cubic_forces_at_classical_thermal_displacements_percent_of_harmonic": 18, "four_phonon_percent_of_heat_carrying_phonons_scattering": 12, "tunnelling_percent_of_conductivity": 6}, "structure": {"origin_choice": 2, "cell": {"a": 6.826, "c": 5.966}, "sites": [["Yb", "4a", 0, 0.75, 0.125], ["P", "4b", 0, 0.25, 0.375], ["O", "16h", 0, 0.0741, 0.2134]], "relaxed_in": "r²SCAN", "starting_structure": "a measured one from the Crystallography Open Database"}, "measured": ["The measured thermal conductivity of the lattice is 11.71 W/(m K), at 293 K (quoted by Chong et al., RSC Advances, 2024).", "Defects scatter too, so a real sample's value tends to lie below a perfect crystal's."], "ground_state": {"method": "r²SCAN", "program": "dft", "energy_above_hull_meV_per_atom": 0, "magnetic_order": "ferromagnetic", "kind_of_order_is_decided_in_this_method": false}, "notes_on_the_results": {"notes": ["The conductivity would be 19% higher without four-phonon scattering, and 1% higher in the relaxation-time approximation.", "Our own correction for the longest sound waves, which phono3py's mesh samples poorly, gives 13% of the conductivity.", "The grains' walls are taken to scatter every phonon. The conductivity in grains includes 0.39 W/(m K) of tunnelling, which was calculated again with the walls' scattering added to the modes' widths. The values by axis within one grain include tunnelling.", "Tunnelling isn't calculated again for the mean values without four-phonon scattering and with one isotope of each element, but is held at 0.39 W/(m K).", "By the fitted force constants, the lowest optical mode at Γ is 105 cm⁻¹, moving the atoms mostly perpendicular to c, with 100% of its kinetic energy on O; and the lowest mode of the waves that double the cell, at the zone-boundary point q = (0, 0, 1), is 59 cm⁻¹, moving the atoms mostly perpendicular to c, with 78% of its kinetic energy on Yb and 15% on O. A mode can be low because its atoms are heavy, so these shares needn't show which atom is held most loosely.", "The fitted force constants give no imaginary phonon.", "Its harmonic spectrum, by frozen waves, isn't settled, since in the runs for the forces the crystal didn't keep the energy or the gap with which it relaxed. So its stability isn't known, and the same may have spoilt the numbers here.", "The remaining notes are on the crystal's structure and ground state.", "The magnetic order is undecided, since the lowest states are too close to rank with confidence.", "The gap depends on the order: in r²SCAN and on the same k-points, another state, with opposed spins and no net moment, has a gap that is 0.07 eV wider.", "The bands are those of the cell of 48 atoms that gives the energy. It is made of copies or near copies of a smaller one, of 12 atoms, but a fresh run in that ended 3.5 meV per atom higher, with a gap of 0.78 eV on its own k-mesh. Such a difference can come from another state of the electrons, from a slight distortion that is lost, or from the k-mesh.", "A further start on the same structure and k-points, with the DFT code's light search for a lower state, ended at the same energy. That search tries few states, and is no full test of this one's stability, so there may be a lower one, with other bands.", "No gap with spin–orbit coupling is given, since the r²SCAN runs with it weren't set up from these bands."]}, "run_times": {"this_property": ["Drawing of randomly displaced supercells: 4 s on 4 vCPUs (AMD EPYC).", "r²SCAN single point, 24 runs (spin-polarised): from 4.0 min (192 atoms, 4 k-points) to 22 min (240 atoms, 9 k-points) on 16 vCPUs (AMD EPYC), summing to 3.2 h.", "PBEsol+U single point, 2 runs (48 atoms, 16 k-points, spin-polarised): 33 to 64 s each on 16 vCPUs (AMD EPYC).", "PBEsol+U single point (12 atoms, 256 k-points, spin-polarised): 52 s on 4 vCPUs (AMD EPYC).", "PBEsol+U search for the lowest filling of the orbitals (48 atoms, 8 k-points, spin-polarised, light settings): 6.2 min on 16 vCPUs (AMD EPYC).", "PBEsol+U relaxation, 2 runs (48 atoms, spin-polarised): 3.9 min (4×4×4 k-mesh, 2 steps) and 4.6 min (16 k-points, 9 steps) on 16 vCPUs (AMD EPYC).", "PBEsol+U single point with band energies (12 atoms, 256 k-points, bands at 77 k-points, spin-polarised): 24 s on 16 vCPUs (AMD EPYC).", "PBEsol+U single point with band energies (12 atoms, 256 k-points, bands at 33 k-points, spin-polarised): 60 s on 4 vCPUs (AMD EPYC).", "PBEsol+U DFPT permittivity and Born charges with their ground state (12 atoms, 108 k-points, 192-point k-mesh for the field's response in a reduced basis, 576-point k-mesh for the sum of the electric susceptibility, spin-polarised): 3.7 min on 16 vCPUs (AMD EPYC).", "phono3py and FourPhonon, phonon Boltzmann transport with three-phonon scattering and randomly sampled four-phonon processes, after a fit of force constants to given forces (12 atoms, 686 three-phonon q-points): 2.2 min on 16 vCPUs (Intel Xeon).", "Together these used 58 vCPU-hours."]}}